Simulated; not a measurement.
{"formula": "Cs3AcV2O8", "space_group": "P-3m1", "property": "relaxed structure and formation energy", "method": {"name": "r²SCAN", "program": "dft", "known_error": "On oxides and halides in our tests, it missed measured formation enthalpies by 0.07 eV per atom and volumes by 1% on average."}, "notes": ["A learned potential took the relaxation's first steps, and DFT finished it. No distortion of lower symmetry was looked for, except any that an order of spins or orbitals brings, so the crystal may be unstable against one.", "The values with spin–orbit coupling rest on a further run, with no atom moved. All the others leave it out.", "The hull is built from a list of measured and predicted phases of these elements, in the same method. Most of those were relaxed by a learned potential and then loosely by DFT, which in a few left the potential's cell as it was.", "In our tests the cohesive energies of 22 transition metals missed by 0.4 eV per atom on average, and a compound carries its elements' errors in proportion.", "A label such as Cs1 counts that element's sites, in the structure's order.", "The formation energy is relative to bcc Cs, fcc Ac, bcc V and O₂ molecules.", "Our list of phases has no other structure of this formula, so none was compared.", "Actinium has no stable isotope, so this crystal is radioactive.", "In a chromate or an alkali metal's vanadate, the gap in r²SCAN can be too wide, as four were by 15 to 23% in our tests."], "values": {"formation_energy_eV_per_atom": -2.771, "energy_above_hull_meV_per_atom": 0, "cohesive_energy_eV_per_atom": 5.46, "band_gap_eV": 3.99, "gap_is_direct": true, "least_direct_gap_eV": 3.99, "density_g_per_cm3": 4.87, "volume_Å3_per_atom": 20.84, "magnetic_order": "none", "formation_energy_with_spin_orbit_eV_per_atom": -2.771, "band_gap_with_spin_orbit_eV": 3.91, "least_direct_gap_with_spin_orbit_eV": 3.91, "dimensions_of_bonding": 3, "is_polar": false, "nearest_neighbours_Å": {"V–O": 1.65, "Ac–O": 2.49, "Cs–O": 2.89}, "neighbours": {"Cs1": "12 O (6 at 3.40 and 6 at 3.69 Å)", "Cs2": "7 O (1 at 2.89 and 6 at 3.19 Å) [3 more O at 3.68 Å]", "Ac": "6 O at 2.49 Å [AcO₆ octahedron]", "V": "4 O (1 at 1.65 and 3 at 1.74 Å) [VO₄ tetrahedron]", "O1": "1 V at 1.65 Å and 4 Cs (1 at 2.89 and 3 at 3.69 Å)", "O2": "1 V at 1.74 Å, 1 Ac at 2.49 Å and 3 Cs (2 at 3.19 and 1 at 3.40 Å)"}, "shortest_distances_of_other_pairs_Å": {"Cs–V": 3.66}, "lowest_mixture_of_other_formulas": [{"formula": "Cs3VO4", "space_group": "Pnma", "share_of_atoms": 0.571, "formation_energy_eV_per_atom": -2.356, "structure_is_by_analogy": true}, {"formula": "AcVO4", "space_group": "I4_1/amd", "share_of_atoms": 0.429, "formation_energy_eV_per_atom": -3.292, "structure_is_by_analogy": true}], "energy_above_that_mixture_meV_per_atom": -15}, "structure": {"cell": {"a": 6.329, "c": 8.412}, "sites": [["Cs", "1a", 0, 0, 0], ["Cs", "2d", "1/3", "2/3", 0.2826], ["Ac", "1b", 0, 0, 0.5], ["V", "2d", "1/3", "2/3", 0.7427], ["O", "2d", "1/3", "2/3", 0.9394], ["O", "6i", 0.1836, 0.8164, 0.6746]], "relaxed_in": "r²SCAN", "before_relaxation": {"source": "a calculated one from the Alexandria database", "space_group": "P-3m1", "cell": {"a": 6.399, "c": 8.574}, "sites": [["Cs", "1a", 0, 0, 0], ["Cs", "2d", "1/3", "2/3", 0.2752], ["Ac", "1b", 0, 0, 0.5], ["V", "2d", "1/3", "2/3", 0.739], ["O", "2d", "1/3", "2/3", 0.9363], ["O", "6i", 0.1823, 0.8177, 0.6717]]}}, "notes_on_the_results": {"notes": ["Through its 6 O, Ac shares corners with 6 V. Through its 4 O, V shares corners with 3 Ac. That count leaves out Cs.", "The relaxed crystal is itself among the listed phases, one from Alexandria.", "No moments survive from a start with parallel spins.", "The band gap is direct, at Γ. The valence bands are as high at M, to within 0.01 eV."]}, "run_times": {"relaxation_and_ground_state": ["The learned potential PET-OMat, first guess at the structure, which DFT may not use (14 atoms): 8 s on 4 vCPUs (Intel Xeon).", "r²SCAN single point, 3 runs (14 atoms): from 14 s (36 k-points) to 43 s (36 k-points, spin-polarised) on 4 vCPUs (Intel Xeon), summing to 88 s.", "r²SCAN relaxation (14 atoms, 36 k-points, 7 steps): 77 s on 4 vCPUs (Intel Xeon).", "r²SCAN single point with band energies, 2 runs (14 atoms, 36 k-points): 24 s (bands at 23 k-points) and 38 s (bands at 47 k-points) on 4 vCPUs (Intel Xeon).", "r²SCAN+SOC single point with band energies (14 atoms, 36 k-points, bands at 8 k-points): 17 s on 16 vCPUs (AMD EPYC).", "Together these used 20 vCPU-minutes."]}}